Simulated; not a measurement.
{"formula": "K2Zn2Si8O19", "space_group": "C2", "property": "electric field gradients and quadrupole couplings", "method": {"name": "r²SCAN", "program": "dft", "known_error": "In our tests on 74 crystals, 83 quadrupole couplings of various elements lay typically 10% from the measured ones, and within 25% four times in five, though small ones can be far off."}, "notes": ["The gradients are for atoms at rest. Vzz is the tensor's principal value of largest size. A coupling is the size of eQVzz/h, for the isotope's tabulated quadrupole moment Q (Stone, IAEA, INDC(NDS)-0833, 2021). A site's number counts its element's sites in the structure's order.", "The remaining notes are on the crystal's structure and ground state.", "The gap in r²SCAN is typically 20 to 30% too narrow, by our tests."], "values": {"sites": {"K": {"Vzz_1e21_V_per_m2": -1.54, "asymmetry": 0.53, "isotope": "39K", "quadrupole_coupling_size_MHz": 2.25, "highest_NQR_line_MHz": 1.18}, "Zn": {"Vzz_1e21_V_per_m2": -5.37, "asymmetry": 0.64, "Vzz_axis": "at 19° to its shortest bond (to O)", "isotope": "67Zn", "quadrupole_coupling_size_MHz": 15.8, "highest_NQR_line_MHz": 4.45}, "Si1": {"Vzz_1e21_V_per_m2": -0.99, "asymmetry": 0.48}, "Si2": {"Vzz_1e21_V_per_m2": -2.87, "asymmetry": 0.66}, "Si3": {"Vzz_1e21_V_per_m2": -1.33, "asymmetry": 0.22}, "Si4": {"Vzz_1e21_V_per_m2": -3.37, "asymmetry": 0.07}, "O1": {"Vzz_1e21_V_per_m2": 8.77, "asymmetry": 0.11, "isotope": "17O", "quadrupole_coupling_size_MHz": 5.43, "highest_NQR_line_MHz": 1.63}, "O2": {"Vzz_1e21_V_per_m2": 8.88, "asymmetry": 0.14, "isotope": "17O", "quadrupole_coupling_size_MHz": 5.49, "highest_NQR_line_MHz": 1.64}, "O3": {"Vzz_1e21_V_per_m2": 9.34, "asymmetry": 0.16, "isotope": "17O", "quadrupole_coupling_size_MHz": 5.78, "highest_NQR_line_MHz": 1.72}, "O4": {"Vzz_1e21_V_per_m2": 9.39, "asymmetry": 0.06, "isotope": "17O", "quadrupole_coupling_size_MHz": 5.81, "highest_NQR_line_MHz": 1.74}, "O5": {"Vzz_1e21_V_per_m2": 5.28, "asymmetry": 0.52, "isotope": "17O", "quadrupole_coupling_size_MHz": 3.27, "highest_NQR_line_MHz": 0.935}, "O6": {"Vzz_1e21_V_per_m2": 9.34, "asymmetry": 0.05, "isotope": "17O", "quadrupole_coupling_size_MHz": 5.78, "highest_NQR_line_MHz": 1.73}, "O7": {"Vzz_1e21_V_per_m2": 9.0, "asymmetry": 0.2, "isotope": "17O", "quadrupole_coupling_size_MHz": 5.57, "highest_NQR_line_MHz": 1.66}, "O8": {"Vzz_1e21_V_per_m2": -5.87, "asymmetry": 0.59, "isotope": "17O", "quadrupole_coupling_size_MHz": 3.63, "highest_NQR_line_MHz": 1.03}, "O9": {"Vzz_1e21_V_per_m2": 9.12, "asymmetry": 0.21, "isotope": "17O", "quadrupole_coupling_size_MHz": 5.65, "highest_NQR_line_MHz": 1.68}, "O10": {"Vzz_1e21_V_per_m2": 6.37, "asymmetry": 0.38, "isotope": "17O", "quadrupole_coupling_size_MHz": 3.94, "highest_NQR_line_MHz": 1.15}}}, "structure": {"cell": {"a": 13.776, "b": 5.075, "c": 12.457, "beta": 107.15}, "sites": [["K", "4c", 0.123, 0, 0.1475], ["Zn", "4c", 0.1997, 0.037, 0.9115], ["Si", "4c", 0.0029, 0.6689, 0.6667], ["Si", "4c", 0.073, 0.5286, 0.9246], ["Si", "4c", 0.1255, 0.18, 0.4263], ["Si", "4c", 0.2051, 0.9453, 0.6601], ["O", "2a", 0, 0.6294, 0], ["O", "4c", 0.0138, 0.6412, 0.7988], ["O", "4c", 0.0345, 0.3933, 0.3963], ["O", "4c", 0.0822, 0.8937, 0.3789], ["O", "4c", 0.0824, 0.2159, 0.9288], ["O", "4c", 0.1075, 0.7524, 0.6447], ["O", "4c", 0.1771, 0.1647, 0.5601], ["O", "4c", 0.1821, 0.6781, 0.9661], ["O", "4c", 0.2061, 0.2558, 0.3603], ["O", "4c", 0.244, 0.072, 0.7816]], "relaxed_in": "r²SCAN", "starting_structure": "a calculated one from the Materials Project"}, "ground_state": {"method": "r²SCAN", "program": "dft", "energy_above_hull_meV_per_atom": 0, "magnetic_order": "none"}, "run_times": {"this_property": ["r²SCAN single point with electric field gradients (31 atoms, 120 k-points): 25 s on 16 vCPUs (AMD EPYC)."]}}